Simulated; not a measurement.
{"formula": "Ba3Ga3Ge2", "space_group": "Cmcm", "property": "plasma frequency and Fermi velocity", "method": {"name": "r²SCAN", "program": "The DFT code and BoltzTraP2 26.3.1", "known_error": "In our tests on 28 metals, its plasma frequencies missed the measured ones by 13% in the median and were mostly too high, most of all in the magnets Fe and FeSn, at 1.7 and 2.6 times the measured."}, "notes": ["BoltzTraP2 interpolated the bands from 220 irreducible k-points. The sums over the Fermi surface are at 300 K, without spin–orbit coupling. The plasma frequency is Drude's, unscreened. All electrons are taken to have one mean free path λ, which isn't calculated. Correlations that make electrons heavier are left out."], "values": {"plasma_frequency_eV": 2.12, "rms_fermi_velocity_1e5_m_per_s": 4.49, "resistivity_times_mean_free_path_1e-16_ohm_m2": 51.4, "lowest_plasma_frequency_eV": 1.02, "highest_plasma_frequency_eV": 3.14, "resistivity_times_mean_free_path_along_best_axis_1e-16_ohm_m2": 24.7, "resistivity_times_mean_free_path_along_worst_axis_1e-16_ohm_m2": 193}, "structure": {"cell": {"a": 4.362, "b": 12.791, "c": 16.921}, "sites": [["Ba", "4c", 0, 0.0234, 0.25], ["Ba", "8f", 0, 0.3338, 0.0943], ["Ga", "4c", 0, 0.7431, 0.25], ["Ga", "8f", 0, 0.067, 0.0507], ["Ge", "8f", 0, 0.3744, 0.6176]], "relaxed_in": "r²SCAN", "starting_structure": "a calculated one from the Alexandria database"}, "ground_state": {"method": "r²SCAN", "program": "dft", "energy_above_hull_meV_per_atom": 53, "magnetic_order": "none"}, "notes_on_the_results": {"notes": ["The plasma frequency is 3.14 eV along a, 1.60 along b and 1.02 along c, with a root mean square of 2.12. On their own k-mesh, these sums have 0.25 states per eV and atom at the Fermi level.", "The resistivity times λ is 24.7 × 10⁻¹⁶ Ω m² along a, 79.5 along b and 193 along c, with a harmonic mean of 51.4."]}, "run_times": {"this_property": ["r²SCAN single point with band energies, 5 runs (16 atoms, 108 k-points): from 15 s (bands at 48 k-points) to 41 s (bands at 320 k-points) on 16 vCPUs, summing to 2.7 min.", "BoltzTraP2, band interpolation and Boltzmann transport, 3 runs (16 atoms, 7 bands): from 2 s (48 irreducible k-points) to 3 s (220 irreducible k-points) on 4 vCPUs (Intel Xeon), summing to 7 s.", "Together these used 43 vCPU-minutes."]}}